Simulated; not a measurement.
{"formula": "La4NiPt", "space_group": "P2_1/m", "property": "magnetic moments under pressure", "method": {"name": "r²SCAN, from cells of slightly less and more volume with the shape and atoms relaxed, at 0 K", "program": "dft", "known_error": "In our tests of r²SCAN on three strongly magnetic metals, the net moment's fall with pressure was within 12% of the measured one in two of them, but three times too small in YFe₂, and in 29 crystals whose d ln m/d ln V was 1 or more, another meta-GGA found no magnetic order in half, and typically differed by a factor of two in the rest."}, "notes": ["The values leave out spin–orbit coupling."], "caution": "The crystal's structure or ground state is in some doubt; see the notes after the results.", "structure": {"cell": {"a": 6.527, "b": 7.198, "c": 7.856, "beta": 107.4}, "sites": [["La", "2e", 0.0526, 0.25, 0.3974], ["La", "2e", 0.0608, 0.25, 0.8826], ["La", "4f", 0.4936, 0.0022, 0.2571], ["Ni", "2e", 0.7303, 0.25, 0.5589], ["Pt", "2e", 0.7199, 0.25, 0.0532]], "relaxed_in": "r²SCAN", "starting_structure": "a calculated one from the Alexandria database"}, "values": {"log_moment_slope_with_log_volume": 5.76, "hydrostatic_bulk_modulus_GPa": 36.4}, "ground_state": {"method": "r²SCAN", "program": "dft", "energy_above_hull_meV_per_atom": 40, "magnetic_order": "ferromagnetic", "kind_of_order_is_decided_in_this_method": false}, "notes_on_the_results": {"notes": ["With 2% less and more volume (steps of 0.02 in ln V), and the shape and atoms relaxed, in the same magnetic order, the pressure changes by +0.76 and −0.69 GPa, which is a bulk modulus of 36.4 GPa. Each 1% of volume changes a by 0.48%, b by 0.44% and c by 0.05%, and the angles too.", "The integral of the spin density's size, which is 0.15 μB per atom, changes by −12.22% when squeezed and by +10.81% when stretched, so d ln m/d ln V is 5.76. The net moment changes by −0.003 and −0.018 μB per formula unit.", "The remaining notes are on the crystal's structure and ground state.", "The magnetic order is undecided, since a rougher run with opposed spins, which are slight within the atomic spheres, ended near or below parallel spins and wasn't followed up. DFT often gives a metal weak moments that the real one lacks, so this one's may not be real."]}, "run_times": {"this_property": ["r²SCAN relaxation in a fixed cell, 7 runs (12 atoms, 280 k-points, spin-polarised): from 2.3 min (2 steps) to 5.8 min (3 steps) on 16 vCPUs, summing to 29 min."]}}